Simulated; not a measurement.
{"formula": "Sn", "space_group": "Fd-3m", "property": "an insulator's band gap by Slater's half-occupation idea, a semilocal stand-in for GW", "method": {"name": "the DFT-1/2 method, starting from the crystal as relaxed in r²SCAN", "program": "VASP 6.6.1; Quantum ESPRESSO 7.5 for the free atoms' tabulated potentials", "run_in": "PBEsol-1/2", "in_general": "Ferreira, Marques and Teles's method (2008) adds to PBEsol the change in an atom's potential on losing half an electron, cut off to give the widest gap. It is self-consistent, without spin–orbit coupling. Against Tran and Blaha's measured gaps (2017), ours average 0.3 eV too wide for 32 semiconductors (at worst 1.0), and too narrow for five wide-gap oxides (0.5), seven wide-gap halides (1.0), and copper(I) oxide and halides (0.9). Quantum ESPRESSO's atomic code gives that change in the potential, and VASP the levels. Our own scripts trim the change, add it to the PAW data, choose the shells and radii, and find the band edges.", "caveats": ["Its base functional and its rule for d shells were kept here partly because the alternatives overshot measured gaps further, and this crystal may have been among those compared."]}, "caution": "Some of these results are doubtful; see the notes after them.", "values": {"band_gap_in_PBEsol-1/2_in_eV": 0, "excess_of_the_least_direct_gap_over_the_band_gap_in_PBEsol-1/2_in_eV": null}, "structure": {"origin_choice": 2, "cell": {"a": 6.566}, "sites": [["Sn", "8a", 0.125, 0.125, 0.125]], "relaxed_in": "r²SCAN", "starting_structure": "a measured one from the Crystallography Open Database"}, "notes_on_the_results": {"notes": ["Band gap in PBEsol-1/2, by VASP, on the structure that r²SCAN gave: none, or under 0.05 eV, as the valence and conduction bands touch or nearly do.", "In plain PBEsol, the valence top's projection on the atoms' orbitals is 90% Sn p. A quarter of an electron was taken from Sn 5p, since its atoms are bonded to corrected atoms and share the hole with them.", "The radius was scanned on a coarser k-mesh, where plain PBEsol gives no gap, and its bands overlap by at least 0.15 eV. With Sn 5p's potential cut off at any of 8 radii from 0.42 to 2.79 Å, there is no gap.", "With the correction, the projection is 89% Sn p and 10% Sn d at the valence top, and 89% Sn p and 10% Sn d at the conduction bottom. Both edges have much Sn p in them. The correction lowers all of a shell's orbitals alike, so the method is unreliable for such a gap.", "Band gap in r²SCAN itself, by our DFT code in the ground state: none, or under 0.05 eV, as the valence and conduction bands touch or nearly do. Both edges are at Γ. The bands cross or nearly do, for instance at Γ."], "on_the_method": {"caveats": ["With the correction, the projection is 89% Sn p and 10% Sn d at the valence top, and 89% Sn p and 10% Sn d at the conduction bottom. Both edges have much Sn p in them. The correction lowers all of a shell's orbitals alike, so the method is unreliable for such a gap."]}}, "run_times": {"this_calculation": ["VASP, PBEsol-1/2 ground state and band-edge search, with the coarser runs that choose the correction (2 atoms, 7×7×7 k-mesh): 93 s on 16 vCPUs (AMD EPYC)."]}}